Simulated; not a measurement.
{"formula": "TiPtSn", "space_group": "F-43m", "property": "the cohesive energy", "method": {"name": "diffusion Monte Carlo on cohesion, starting from the crystal as relaxed in r²SCAN", "program": "QMCPACK 4.4.0; Quantum ESPRESSO 7.5", "as_run": ["QMCPACK calculated the energy by diffusion Monte Carlo, with the nodes of LDA's orbitals, for the structure that r²SCAN relaxed, and moved no atom."], "by_quantity": ["cohesive energy: diffusion Monte Carlo"], "in_general": "Fixed-node diffusion Monte Carlo on LDA's orbitals with ccECP pseudopotentials, extrapolated from two supercells and two time steps, without vibrations or spin–orbit coupling. In our tests this set-up missed twelve simple crystals' measurements without zero-point energy (Goldzak et al., 2022) by 0.05 eV per atom on average and 0.12 at most. r²SCAN's average was 0.06. This set-up missed some compounds of Ti or later groups' metals by up to 0.8. Quantum ESPRESSO gives the crystal's orbitals and size corrections, and QMCPACK its energy. The free atoms are QMCPACK's on PySCF's orbitals, or PySCF's alone for H, Li, Be, Na and Mg. Our own scripts extrapolate the energies.", "caveats": ["In our tests, compounds of Ti were bound too weakly, by up to 0.8 eV for each such atom, so the cohesive energy of TiPtSn may be up to 0.27 eV per atom too low, beyond its error.", "In our tests, compounds of Nb, Mo, Rh, Pd, W and Pt were bound too weakly, by up to 1.5 eV for each such atom, so the cohesive energy of TiPtSn may be up to 0.50 eV per atom too low, beyond its error.", "In our tests, compounds of Ga, Ge, In, Sn, Pb and Bi, whose pseudopotentials have the outer d shell in the core, were bound from 0.5 eV too strongly to 1.2 too weakly for each such atom, so the cohesive energy of TiPtSn may be off by up to 0.40 eV per atom, beyond its error.", "Spin–orbit coupling, which is left out, lowers the free atoms by about 0.29 eV per atom, by measured or calculated levels, so the cohesive energy of TiPtSn is too high by up to about that much, here and in a functional alike.", "The error is that of the walks' statistics and of the extrapolation from two supercells to an endless crystal, with an allowance for the fixed nodes and the pseudopotentials. That allowance, 0.06 eV per atom, mostly cancels between two forms of one formula. But a run scatters by about 0.02, or about its statistical error where that is larger, and such scatter doesn't cancel."]}, "notes": ["QMCPACK calculated the energy by diffusion Monte Carlo, with the nodes of LDA's orbitals, for the structure that r²SCAN relaxed, and moved no atom.", "The error is that of the walks' statistics and of the extrapolation from two supercells to an endless crystal, with an allowance for the fixed nodes and the pseudopotentials. That allowance, 0.06 eV per atom, mostly cancels between two forms of one formula. But a run scatters by about 0.02, or about its statistical error where that is larger, and such scatter doesn't cancel. The statistical error is a chosen aim, which longer walks would lower."], "caution": "Some of these results are doubtful; see the notes after them.", "structure": {"cell": {"a": 6.188}, "sites": [["Ti", "4a", 0, 0, 0], ["Pt", "4c", 0.25, 0.25, 0.25], ["Sn", "4b", 0.5, 0.5, 0.5]], "relaxed_in": "r²SCAN", "starting_structure": "a measured one from the Crystallography Open Database"}, "values": {"cohesive_energy_by_diffusion_Monte_Carlo_in_eV_per_atom": 5.27, "correction_by_diffusion_Monte_Carlo_to_the_cohesive_energy_in_eV_per_atom": null}, "notes_on_the_results": {"notes": ["Cohesive energy by diffusion Monte Carlo: 5.27 ± 0.09 eV per atom, from free atoms with the same pseudopotentials, without zero-point motion.", "r²SCAN itself gives 5.48 eV per atom. The difference, −0.21, doesn't count as a correction, since this set-up may have a larger error for such a compound.", "The walks were in supercells of 6 and 24 atoms at a time step of 0.025 Ha⁻¹, and in the smaller at 0.05 too. Their cohesive energies were first corrected in LDA, by −0.027 and +0.001 eV per atom for their k-points, and by −1.270 and −0.317 for their size, after Kwee, Zhang and Krakauer (2008). The extrapolation to an endless crystal then changes the larger's by −0.040, and that to no time step by −0.042. The walks' statistics alone give an error of 0.040. In our tests, compounds of Ti were bound too weakly, by up to 0.8 eV for each such atom, so the cohesive energy of TiPtSn may be up to 0.27 eV per atom too low, beyond its error. In our tests, compounds of Nb, Mo, Rh, Pd, W and Pt were bound too weakly, by up to 1.5 eV for each such atom, so the cohesive energy of TiPtSn may be up to 0.50 eV per atom too low, beyond its error. In our tests, compounds of Ga, Ge, In, Sn, Pb and Bi, whose pseudopotentials have the outer d shell in the core, were bound from 0.5 eV too strongly to 1.2 too weakly for each such atom, so the cohesive energy of TiPtSn may be off by up to 0.40 eV per atom, beyond its error. Spin–orbit coupling, which is left out, lowers the free atoms by about 0.29 eV per atom, by measured or calculated levels, so the cohesive energy of TiPtSn is too high by up to about that much, here and in a functional alike."], "on_the_method": {"uncertainty_of_the_calculation": {"cohesive energy": "0.09 eV per atom"}}}, "run_times": {"this_calculation": ["Quantum ESPRESSO, LDA ground states without and with the KZK finite-size correction (3 atoms, 6×6×6 k-mesh, 500 Ry cutoff): 2.8 min on 16 vCPUs (Intel Xeon)."]}}